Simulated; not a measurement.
{"formula": "Li8N2Se", "space_group": "I4_1md", "property": "effective masses", "method": {"name": "r²SCAN without spin–orbit coupling or phonons, as the bare bands' conductivity masses, averaged over each edge's carriers at 300 K", "program": "The DFT code and BoltzTraP2 26.3.1", "known_error": "We have no test on bands as narrow as its holes', whose masses depend strongly on the functional, and whose real carriers often hop as small polarons, while in our tests the electrons' masses of 12 semiconductors were 8% off HSE06's."}, "notes": ["A carrier's mass is the harmonic mean over directions.", "The distance to the next band is the least at one k-point, among the states within 0.1 eV of the edge.", "The remaining notes are on the crystal's structure and ground state.", "The gap in r²SCAN is typically 20 to 30% too narrow, by our tests."], "structure": {"cell": {"a": 7.02, "c": 9.897}, "sites": [["Li", "4a", 0, 0, 0], ["Li", "4a", 0, 0, 0.4229], ["Li", "8b", 0, 0.1533, 0.1935], ["Li", "16c", 0.1881, 0.2353, 0.5584], ["N", "8b", 0, 0.2685, 0.3841], ["Se", "4a", 0, 0, 0.7349]], "relaxed_in": "r²SCAN", "starting_structure": "a calculated one from the Materials Project"}, "values": {"electron_mass_mₑ": 0.37, "electron_masses_by_direction_mₑ": {"in the ab plane": 0.38, "along c": 0.37}, "electron_density_of_states_mass_mₑ": 0.36, "effective_density_of_conduction_states_at_300_K_per_cm3": 5.4e+18, "conduction_bottom_at": "Γ", "distance_to_the_next_conduction_band_eV": 1.21, "hole_mass_mₑ": 6.1, "hole_masses_by_direction_mₑ": {"in the ab plane": 7.2, "along c": 4.6}, "hole_density_of_states_mass_mₑ": 19, "effective_density_of_valence_states_at_300_K_per_cm3": 2e+21, "valence_top_at": "Γ", "distance_to_the_next_valence_band_eV": 0.0}, "ground_state": {"method": "r²SCAN", "program": "dft", "energy_above_hull_meV_per_atom": 0, "magnetic_order": "none"}, "run_times": {"this_property": ["r²SCAN single point with band energies, 2 runs (22 atoms, 75 k-points): 10 s (bands at 1 k-point) and 14 s (bands at 30 k-points) on 4 vCPUs (AMD EPYC).", "r²SCAN single point with band energies, 5 runs (22 atoms, 75 k-points): from 7 s (bands at 37 k-points) to 22 s (bands at 320 k-points) on 16 vCPUs (AMD EPYC), summing to 77 s.", "BoltzTraP2, band interpolation and Boltzmann transport (22 atoms, 4 bands, 451 irreducible k-points): 11 s on 4 vCPUs (AMD EPYC).", "Together these used 23 vCPU-minutes."]}}